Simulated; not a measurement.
{"formula": "Bi2O2Se", "space_group": "I4/mmm", "property": "relaxed structure and ground state", "method": {"name": "BLYP", "program": "dft", "in_general": "The crystal is relaxed with density functional theory in a plane-wave PAW code, using BLYP, a GGA functional, with spin. DFT starts from a learned potential's guess (PET-MAD or PET-OMat) where that lies near the starting structure, and from the starting structure too where the guess goes far. A few collinear magnetic orders are tried wherever a moment survives, and the relaxation keeps the starting symmetry unless such an order lowers it. All this is at 0 K, for perfectly ordered crystals, without zero-point energy, spin–orbit coupling, a Hubbard U or long-range dispersion forces.", "caveats": ["Spin–orbit coupling, which is left out, may narrow or close this gap. In our tests on 266 insulators with bismuth, pooled over methods from PBE and r²SCAN to hybrids and G₀W₀, it took 0.45 eV off the gap in the median, and up to 1.7."]}, "values": {"volume_Å3_per_atom": 20.31, "density_g_per_cm3": 8.65, "formation_energy_eV_per_atom": -0.891, "band_gap_eV": 0.3, "least_direct_gap_eV": 1.13, "magnetic_order": "none"}, "structure": {"cell": {"a": 3.99, "c": 12.757}, "sites": [["Bi", "4e", 0, 0, 0.3504], ["O", "4d", 0, 0.5, 0.25], ["Se", "2a", 0, 0, 0]], "relaxed_in": "BLYP", "starting_structure": "a calculated one from the Materials Project", "before_relaxation": {"space_group": "I4/mmm", "cell": {"a": 3.891, "c": 12.249}, "sites": [["Bi", "4e", 0, 0, 0.3527], ["O", "4d", 0, 0.5, 0.25], ["Se", "2a", 0, 0, 0]]}}, "notes_on_the_results": {"notes": ["Relaxed Bi₂O₂Se: space group I4/mmm, 5 atoms in the primitive cell, 20.31 Å³ per atom, 8.65 g/cm³", "Neighbours: Bi has 4 O at 2.37 Å and 4 Se at 3.41 Å. O has 4 Bi at 2.37 Å. Se has 8 Bi at 3.41 Å. The shortest Bi–Bi distance is 3.81 Å.", "Formation energy: −0.891 eV per atom, from rhombohedral Bi (space group R-3m), O₂ molecules and trigonal Se (space group P3_121).", "Magnetism: no moments survive from a start with parallel spins.", "Band gap (BLYP): 0.30 eV, indirect, from a point near k = (0.53, 0, 0) to Γ. The least direct gap is 1.13 eV, at Γ. Spin–orbit coupling, which is left out, may narrow or close this gap. In our tests on 266 insulators with bismuth, pooled over methods from PBE and r²SCAN to hybrids and G₀W₀, it took 0.45 eV off the gap in the median, and up to 1.7. Here k is in the reciprocal axes of the conventional cell."]}, "run_times": {"this_calculation": ["BLYP single point, 3 runs (5 atoms): from 1 s (147 k-points, light settings) to 2 s (147 k-points, spin-polarised, light settings) on 4 vCPUs (AMD EPYC), summing to 5 s.", "BLYP relaxation, 2 runs (5 atoms): 9 s (400 k-points, 5 steps) and 10 s (243 k-points, 9 steps) on 4 vCPUs (AMD EPYC).", "BLYP single point with band energies, 2 runs (5 atoms, 243 k-points): 3 s (bands at 128 k-points) and 5 s (bands at 16 k-points) on 4 vCPUs.", "Together these used 2.1 vCPU-minutes."]}}